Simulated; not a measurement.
{"formula": "Y6BiP2S3", "space_group": "C2/m", "property": "Bader charges", "method": {"name": "r²SCAN, with Bader's analysis of the density", "program": "our DFT code", "known_error": "In our tests on over 100 crystals, our DFT code's and VASP's mean charges of an element differed by 0.01 e in the median, and by about 0.3 e at most, in perchlorates, where our DFT code's match a calculation with all the electrons."}, "notes": ["Sites are numbered by element in the order of the structure's list, and are given only where an element's atoms differ by 0.05 e or more.", "A Bader charge is not an oxidation state: in a salt it's usually smaller, and in an alloy it also counts how the atoms share the space.", "Our own script averages the atoms' charges, and gives any maximum of the density on a bond between two like atoms of a non-metal or metalloid to those atoms.", "Electrons between the atoms, as in an electride, count as an atom's unless the density has a maximum there.", "The values leave out spin–orbit coupling."], "values": {"mean_charges_e": {"Y": 1.77, "Bi": -1.67, "P": -2.06, "S": -1.62}, "charges_of_unlike_sites_e": {"Y1": 1.79, "Y2": 1.8, "Y3": 1.74, "S1": -1.67, "S2": -1.59}, "mean_basin_volumes_Å3": {"Y": 15.7, "Bi": 38.4, "P": 31.1, "S": 29.1}}, "structure": {"cell": {"a": 17.594, "b": 4.038, "c": 8.13, "beta": 102.69}, "sites": [["Y", "4i", 0.17, 0, 0.5786], ["Y", "4i", 0.175, 0, 0.1014], ["Y", "4i", 0.4954, 0, 0.7253], ["Bi", "2a", 0, 0, 0], ["P", "4i", 0.3319, 0, 0.6632], ["S", "2c", 0, 0, 0.5], ["S", "4i", 0.3355, 0, 0.1664]], "relaxed_in": "r²SCAN", "starting_structure": "a calculated one from the Alexandria database"}, "ground_state": {"method": "r²SCAN", "program": "our DFT code", "energy_above_hull_meV_per_atom": 67, "magnetic_order": "none"}, "run_times": {"this_property": ["Our DFT code, r²SCAN single point with Bader charges (12 atoms, 288 k-points): 12 s on 16 vCPUs (AMD EPYC)."]}}